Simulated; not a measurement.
{"formula": "Li6FeO4", "space_group": "P4_2/nmc", "property": "relaxed structure and formation energy", "method": {"name": "r²SCAN+U (U = 2.5 eV on Fe)", "program": "dft", "known_error": "On oxides and halides with a U in our tests, it missed measured formation enthalpies by 0.03 eV per atom and volumes by 1% on average. Its competing phases and elements may have used any of our builds. Put on one zero, their energies agreed within 0.13 meV per atom in nine of ten, but about one magnetic run in fifty ended in another state."}, "notes": ["A learned potential took the relaxation's first steps, and DFT finished it. No distortion of lower symmetry was looked for, except any that an order of spins or orbitals brings, so the crystal may be unstable against one.", "The hull is built from a list of measured and predicted phases of these elements, in the same method. Most of those were relaxed by a learned potential and then loosely by DFT, which in a few left the potential's cell as it was.", "The energies of the metals with a U, and of O₂, F₂ and Cl₂, each have a shift that is fitted to measured formation enthalpies.", "A label such as Li1 counts that element's sites, in the structure's order.", "The formation energy is relative to bcc Li, Fe's fitted energy and O₂'s fitted energy.", "Our list of phases has no other structure of this formula, so none was compared.", "In our tests on oxides, the gap in r²SCAN with a U missed measured ones by 0.5 eV on average, and was about as often too wide as too narrow.", "r²SCAN+U can choose the wrong magnetic order, or give one to a crystal that really has none."], "caution": "Some of these results are doubtful; see the notes after them.", "structure": {"origin_choice": 2, "cell": {"a": 6.584, "c": 4.585}, "sites": [["Li", "4d", 0.25, 0.25, 0.2003], ["Li", "8f", 0.5353, 0.4647, 0.25], ["Fe", "2a", 0.75, 0.25, 0.75], ["O", "8g", 0.25, 0.0173, 0.4605]], "relaxed_in": "r²SCAN+U (U = 2.5 eV on Fe)", "before_relaxation": {"source": "a calculated one from the Materials Project", "space_group": "P4_2/nmc", "origin_choice": 2, "cell": {"a": 6.689, "c": 4.67}, "sites": [["Li", "4d", 0.25, 0.25, 0.1984], ["Li", "8f", 0.5351, 0.4649, 0.25], ["Fe", "2a", 0.75, 0.25, 0.75], ["O", "8g", 0.25, 0.0162, 0.4609]]}}, "values": {"formation_energy_eV_per_atom": -1.923, "energy_above_hull_meV_per_atom": 37, "band_gap_eV": 2.3, "gap_is_direct": false, "least_direct_gap_eV": 2.67, "density_g_per_cm3": 2.7, "volume_Å3_per_atom": 9.04, "magnetic_order": "ferromagnetic", "kind_of_order_is_decided_in_this_method": false, "net_moment_μB_per_formula_unit": 4.0, "dimensions_of_bonding": 3, "is_polar": false, "nearest_neighbours_Å": {"Li–O": 1.89, "Fe–O": 2.01}, "neighbours": {"Li1": "4 O (2 at 1.89 and 2 at 1.94 Å) [LiO₄ tetrahedron, angles 104 to 111°]", "Li2": "4 O (2 at 1.97 and 2 at 2.12 Å) [LiO₄, with angles of 96, 101, 109 and 135°]", "Fe": "4 O at 2.01 Å [FeO₄ tetrahedron, angles 103 to 123°]", "O": "6 Li at 1.89 to 2.12 Å and 1 Fe at 2.01 Å"}, "shortest_distances_of_other_pairs_Å": {"Li–Li": 2.29, "Li–Fe": 2.66}, "lowest_mixture_of_other_formulas": [{"formula": "Li5FeO4", "space_group": "Pbca", "share_of_atoms": 0.606, "formation_energy_eV_per_atom": -2.015, "structure_is_from": "the Materials Project"}, {"formula": "Li2O", "space_group": "Fm-3m", "share_of_atoms": 0.364, "formation_energy_eV_per_atom": -2.031, "structure_is_from": "the Materials Project"}, {"formula": "Fe", "share_of_atoms": 0.03}], "energy_above_that_mixture_meV_per_atom": 37}, "notes_on_the_results": {"notes": ["Another state ties with parallel spins, which are shown by convention.", "The lowest orders that were compared lie within 1 meV per magnetic atom of each other, so in this method the crystal would order only below about 10 K, if at all, unless other pairs of spins couple more strongly.", "Through its 4 O, Li1 shares edges with 6 Li, and corners with 8 Li (Li–O–Li 103 to 124°) and 4 Fe. Through its 4 O, Li2 shares edges with 4 Li and 1 Fe, and corners with 12 Li (Li–O–Li 92 to 163°) and 2 Fe. Through its 4 O, Fe shares edges with 4 Li, and corners with 16 Li.", "The lowest calculated mixture of competing phases rests on the fitted energy of Fe, with which that metal's compounds are usually off by 0.1 eV for each of its atoms, and seldom by over 0.3. Alloys and other metal-rich compounds of Fe are left out in r²SCAN+U, and one of them might lower the mixture.", "The magnetic order is undecided, since the lowest states are too close to rank with confidence.", "The gap depends on the order: in r²SCAN+U and on the same k-points, another state, with opposed spins and no net moment, has a gap that is 0.26 eV wider.", "Occupations of the d shells' natural orbitals, out of 1 for each spin, with U = 2.5 eV on Fe: Fe, majority 1.00, 0.99 × 4 and minority 0.97, 0.14, 0.08, 0.07 × 2.", "The electrons with a U may settle in several states, and this is the lowest that a search found in this cell. The orbitals with a U have less symmetry than the starting structure, and the atoms were free to follow.", "The band gap runs from the top of the valence bands at Γ in the minority spin to the bottom of the conduction bands at Γ in the other. The least direct gap within one spin lies at Γ."]}, "run_times": {"relaxation_and_ground_state": ["The learned potential PET-OMat, first guess at the structure, which DFT may not use (22 atoms): 12 s on 4 vCPUs (AMD EPYC).", "r²SCAN+U single point, 12 runs (22 atoms, spin-polarised): from 6 s to 31 s (both of those: 48 k-points) on 4 vCPUs, summing to 3.0 min.", "r²SCAN+U single point, 5 runs (44 atoms, spin-polarised, light settings): from 8 s (36 k-points) to 13 s (24 k-points) on 16 vCPUs, summing to 48 s.", "r²SCAN+U search for the lowest filling of the orbitals, 3 runs (22 atoms, 16 k-points, spin-polarised, light settings): 12 to 81 s each on 4 vCPUs (AMD EPYC), summing to 1.9 min.", "r²SCAN+U relaxation, 7 runs (spin-polarised): from 11 s (22 atoms, 48 k-points, 2 steps) to 2.4 min (44 atoms, 96 k-points, 2 steps) on 16 vCPUs, summing to 5.1 min.", "r²SCAN+U single point (22 atoms, 48 k-points, light settings): 17 s on 4 vCPUs (Intel Xeon).", "r²SCAN+U single point with band energies, 2 runs (22 atoms, 192 k-points, spin-polarised): 12 s (bands at 3 k-points) and 33 s (bands at 55 k-points) on 16 vCPUs.", "Together these used 2.1 vCPU-hours."]}}